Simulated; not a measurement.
{"formula": "Ga2Al4O9", "space_group": "P-3c1", "property": "infrared spectrum", "method": {"name": "r²SCAN, from the harmonic vibrations at Γ and the Born charges", "program": "dft", "known_error": "In our tests of r²SCAN on 200 measured infrared and Raman lines of 41 crystals, half of the frequencies were within 1.6% and nine in ten within 7%, soft ones worst, but no intensity was compared with a measurement."}, "notes": ["By symmetry, the optical modes are 7A1g + 15Eg, seen in Raman spectra alone; 7A2u + 14Eu, seen in infrared spectra alone; and 7A1u + 8A2g, seen in neither.", "The lines are at their harmonic, transverse frequencies. Stability away from Γ wasn't calculated. Intensities are areas, averaged over directions and for a mole of the formula as it's written. A relative one has the largest as 100, and is null where symmetry forbids the line. Brackets give the direction of the field that is absorbed. Only the main shares of the kinetic energy are given. A line with no motion named may still stretch bonds.", "The remaining notes are on the crystal's structure and ground state.", "The gap in r²SCAN is typically 20 to 30% too narrow, by our tests."], "values": {"infrared_active_lines": 21, "strongest_line_cm-1": 547, "its_intensity_km_per_mol": 4539, "total_intensity_km_per_mol": 11887, "highest_polar_longitudinal_frequency_cm-1": 844, "lines": [{"frequency_cm-1": 118, "symmetry": "Eu (⊥ c)", "relative_intensity": 0, "raman_active": false, "kinetic_energy": "Ga 44%, O 31%, Al 25%"}, {"frequency_cm-1": 127, "symmetry": "Eg", "relative_intensity": null, "raman_active": true, "kinetic_energy": "Ga 45%, O 30%, Al 25%"}, {"frequency_cm-1": 181, "symmetry": "A2g", "relative_intensity": null, "raman_active": false, "kinetic_energy": "Ga 90%"}, {"frequency_cm-1": 198, "symmetry": "Eg", "relative_intensity": null, "raman_active": true, "kinetic_energy": "Ga 83%"}, {"frequency_cm-1": 200, "symmetry": "A2u (∥ c)", "relative_intensity": 4, "raman_active": false, "kinetic_energy": "Ga 60%, Al 24%, O 16%"}, {"frequency_cm-1": 234, "symmetry": "A1u", "relative_intensity": null, "raman_active": false, "kinetic_energy": "Ga 71%, O 19%"}, {"frequency_cm-1": 247, "symmetry": "A1g", "relative_intensity": null, "raman_active": true, "kinetic_energy": "Ga 74%, Al 24%"}, {"frequency_cm-1": 263, "symmetry": "A1u", "relative_intensity": null, "raman_active": false, "kinetic_energy": "Al 54%, O 30%, Ga 16%"}, {"frequency_cm-1": 266, "symmetry": "Eu (⊥ c)", "relative_intensity": 1, "raman_active": false, "kinetic_energy": "Al 54%, O 39%"}, {"frequency_cm-1": 273, "symmetry": "A2g", "relative_intensity": null, "raman_active": false, "kinetic_energy": "Al 74%, O 25%"}, {"frequency_cm-1": 297, "symmetry": "Eu (⊥ c)", "relative_intensity": 0, "raman_active": false, "kinetic_energy": "Ga 46%, Al 29%, O 25%"}, {"frequency_cm-1": 327, "symmetry": "Eg", "relative_intensity": null, "raman_active": true, "kinetic_energy": "Ga 46%, O 35%, Al 19%", "motion": "stretches Ga–O"}, {"frequency_cm-1": 334, "symmetry": "Eu (⊥ c)", "relative_intensity": 24, "raman_active": false, "kinetic_energy": "Ga 46%, O 46%", "motion": "stretches Ga–O"}, {"frequency_cm-1": 337, "symmetry": "A1g", "relative_intensity": null, "raman_active": true, "kinetic_energy": "Al 77%, Ga 16%"}, {"frequency_cm-1": 356, "symmetry": "Eg", "relative_intensity": null, "raman_active": true, "kinetic_energy": "O 81%"}, {"frequency_cm-1": 360, "symmetry": "Eg", "relative_intensity": null, "raman_active": true, "kinetic_energy": "O 89%"}, {"frequency_cm-1": 368, "symmetry": "A2g", "relative_intensity": null, "raman_active": false, "kinetic_energy": "Al 90%"}, {"frequency_cm-1": 369, "symmetry": "A2u (∥ c)", "relative_intensity": 52, "raman_active": false, "kinetic_energy": "O 55%, Al 44%", "motion": "stretches Al–O"}, {"frequency_cm-1": 390, "symmetry": "Eu (⊥ c)", "relative_intensity": 4, "raman_active": false, "kinetic_energy": "O 77%, Al 22%"}, {"frequency_cm-1": 402, "symmetry": "Eu (⊥ c)", "relative_intensity": 0, "raman_active": false, "kinetic_energy": "O 60%, Al 31%"}, {"frequency_cm-1": 403, "symmetry": "Eg", "relative_intensity": null, "raman_active": true, "kinetic_energy": "O 74%, Al 22%"}, {"frequency_cm-1": 419, "symmetry": "Eg", "relative_intensity": null, "raman_active": true, "kinetic_energy": "O 59%, Al 40%"}, {"frequency_cm-1": 431, "symmetry": "Eu (⊥ c)", "relative_intensity": 22, "raman_active": false, "kinetic_energy": "O 73%, Al 26%"}, {"frequency_cm-1": 441, "symmetry": "A1g", "relative_intensity": null, "raman_active": true, "kinetic_energy": "Al 59%, O 38%"}, {"frequency_cm-1": 442, "symmetry": "Eg", "relative_intensity": null, "raman_active": true, "kinetic_energy": "O 56%, Al 39%", "motion": "stretches Al–O"}, {"frequency_cm-1": 445, "symmetry": "A2u (∥ c)", "relative_intensity": 2, "raman_active": false, "kinetic_energy": "O 62%, Al 38%"}, {"frequency_cm-1": 461, "symmetry": "Eu (⊥ c)", "relative_intensity": 6, "raman_active": false, "kinetic_energy": "Al 72%, O 24%"}, {"frequency_cm-1": 474, "symmetry": "Eg", "relative_intensity": null, "raman_active": true, "kinetic_energy": "Al 55%, O 44%", "motion": "stretches Al–O"}, {"frequency_cm-1": 493, "symmetry": "A1u", "relative_intensity": null, "raman_active": false, "kinetic_energy": "O 78%, Al 22%"}, {"frequency_cm-1": 494, "symmetry": "Eu (⊥ c)", "relative_intensity": 0, "raman_active": false, "kinetic_energy": "O 64%, Al 33%", "motion": "stretches Al–O"}, {"frequency_cm-1": 501, "symmetry": "A2g", "relative_intensity": null, "raman_active": false, "kinetic_energy": "O 91%"}, {"frequency_cm-1": 517, "symmetry": "A2g", "relative_intensity": null, "raman_active": false, "kinetic_energy": "O 99%"}, {"frequency_cm-1": 520, "symmetry": "Eg", "relative_intensity": null, "raman_active": true, "kinetic_energy": "O 65%, Al 34%", "motion": "stretches Al–O"}, {"frequency_cm-1": 522, "symmetry": "A1g", "relative_intensity": null, "raman_active": true, "kinetic_energy": "O 67%, Al 30%"}, {"frequency_cm-1": 530, "symmetry": "Eu (⊥ c)", "relative_intensity": 8, "raman_active": false, "kinetic_energy": "O 77%, Al 22%", "motion": "stretches Al–O"}, {"frequency_cm-1": 532, "symmetry": "A1u", "relative_intensity": null, "raman_active": false, "kinetic_energy": "Al 69%, O 20%"}, {"frequency_cm-1": 533, "symmetry": "Eg", "relative_intensity": null, "raman_active": true, "kinetic_energy": "Al 63%, O 35%"}, {"frequency_cm-1": 538, "symmetry": "Eg", "relative_intensity": null, "raman_active": true, "kinetic_energy": "Al 63%, O 35%"}, {"frequency_cm-1": 545, "symmetry": "A2u (∥ c)", "relative_intensity": 2, "raman_active": false, "kinetic_energy": "O 76%, Al 21%"}, {"frequency_cm-1": 547, "symmetry": "Eu (⊥ c)", "relative_intensity": 100, "raman_active": false, "kinetic_energy": "O 68%, Al 31%", "motion": "stretches Al–O"}, {"frequency_cm-1": 573, "symmetry": "A2u (∥ c)", "relative_intensity": 26, "raman_active": false, "kinetic_energy": "O 84%, Al 16%", "motion": "stretches Al–O"}, {"frequency_cm-1": 605, "symmetry": "A1g", "relative_intensity": null, "raman_active": true, "kinetic_energy": "O 99%", "motion": "stretches Ga–O"}, {"frequency_cm-1": 613, "symmetry": "Eu (⊥ c)", "relative_intensity": 9, "raman_active": false, "kinetic_energy": "O 93%", "motion": "stretches Al–O"}, {"frequency_cm-1": 616, "symmetry": "A1u", "relative_intensity": null, "raman_active": false, "kinetic_energy": "O 95%", "motion": "stretches Ga–O and Al–O"}, {"frequency_cm-1": 643, "symmetry": "Eg", "relative_intensity": null, "raman_active": true, "kinetic_energy": "O 91%", "motion": "stretches Al–O"}, {"frequency_cm-1": 644, "symmetry": "Eu (⊥ c)", "relative_intensity": 0, "raman_active": false, "kinetic_energy": "O 93%", "motion": "stretches Al–O and Ga–O"}, {"frequency_cm-1": 647, "symmetry": "A2g", "relative_intensity": null, "raman_active": false, "kinetic_energy": "O 97%", "motion": "stretches Al–O"}, {"frequency_cm-1": 651, "symmetry": "A1g", "relative_intensity": null, "raman_active": true, "kinetic_energy": "O 98%", "motion": "stretches Al–O"}, {"frequency_cm-1": 670, "symmetry": "A2u (∥ c)", "relative_intensity": 0, "raman_active": false, "kinetic_energy": "O 99%", "motion": "stretches Al–O"}, {"frequency_cm-1": 678, "symmetry": "A1u", "relative_intensity": null, "raman_active": false, "kinetic_energy": "O 97%", "motion": "stretches Al–O"}, {"frequency_cm-1": 696, "symmetry": "Eu (⊥ c)", "relative_intensity": 0, "raman_active": false, "kinetic_energy": "O 94%", "motion": "stretches Al–O"}, {"frequency_cm-1": 712, "symmetry": "Eg", "relative_intensity": null, "raman_active": true, "kinetic_energy": "O 97%", "motion": "stretches Al–O and Ga–O"}, {"frequency_cm-1": 729, "symmetry": "Eg", "relative_intensity": null, "raman_active": true, "kinetic_energy": "O 97%", "motion": "stretches Al–O and Ga–O"}, {"frequency_cm-1": 738, "symmetry": "A2g", "relative_intensity": null, "raman_active": false, "kinetic_energy": "O 99%", "motion": "stretches Al–O and Ga–O"}, {"frequency_cm-1": 755, "symmetry": "A1g", "relative_intensity": null, "raman_active": true, "kinetic_energy": "O 88%", "motion": "stretches Al–O and Ga–O"}, {"frequency_cm-1": 785, "symmetry": "A2u (∥ c)", "relative_intensity": 0, "raman_active": false, "kinetic_energy": "O 72%, Al 28%", "motion": "stretches Al–O"}, {"frequency_cm-1": 794, "symmetry": "A2g", "relative_intensity": null, "raman_active": false, "kinetic_energy": "O 70%, Al 25%", "motion": "stretches Al–O"}, {"frequency_cm-1": 819, "symmetry": "A1u", "relative_intensity": null, "raman_active": false, "kinetic_energy": "O 60%, Al 38%", "motion": "stretches Al–O"}]}, "structure": {"cell": {"a": 4.835, "c": 13.152}, "sites": [["Ga", "4c", 0, 0, 0.1448], ["Al", "4d", "1/3", "2/3", 0.018], ["Al", "4d", "1/3", "2/3", 0.3142], ["O", "6f", 0.3159, 0, 0.25], ["O", "12g", 0.0275, 0.3713, 0.918]], "relaxed_in": "r²SCAN", "starting_structure": "a calculated one from the Alexandria database"}, "ground_state": {"method": "r²SCAN", "program": "dft", "energy_above_hull_meV_per_atom": 14, "magnetic_order": "none"}, "notes_on_the_results": {"notes": ["The Born charges, as means over directions and each element's atoms, are 3.15 for Ga, 3.03 for Al and −2.05 for O."]}, "run_times": {"this_property": ["r²SCAN DFPT Γ-point phonons, permittivity and Born charges with their ground state (30 atoms, 50 k-points, 50-point k-mesh for the density and further k-points of its own for the field's response): 38 s on 16 vCPUs (AMD EPYC)."]}}